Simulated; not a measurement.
{"formula": "Ti2Cu3", "space_group": "P4/nmm", "property": "Bader charges", "method": {"name": "r²SCAN, with Bader's analysis of an all-electron density by linearised augmented plane waves (LAPW), on the structure that was relaxed by PAW", "program": "The DFT code, after a first analysis in the DFT code", "known_error": "LAPW is used since a first analysis by PAW showed a very flat density between the atoms. There a small change of the density can create, remove or multiply the electrons outside the atoms, and the DFT code warns that even a small error or strain can change an atom's charge by over 1 e. We give no figure for LAPW's own error, and these values are for one functional, one volume and one k-mesh, and for its default basis. A larger basis can still change or remove a faint maximum."}, "notes": ["Sites are numbered by element in the order of the structure's list, and are given only where an element's atoms differ by 0.05 e or more.", "A Bader charge is not an oxidation state: in a salt it's usually smaller, and in an alloy it also counts how the atoms share the space.", "Our own script averages the atoms' charges, and gives any maximum of the density on a bond between two like atoms of a non-metal or metalloid to those atoms.", "Electrons between the atoms, as in an electride, count as an atom's unless the density has a maximum there.", "The remaining notes are on the crystal's structure and ground state.", "r²SCAN can give a metal moments that are too large, or that the real one lacks, and can choose the wrong order."], "caution": "The crystal's structure or ground state is in some doubt; see the notes after the results.", "values": {"mean_charges_e": {"Ti": 1.1, "Cu": -0.69}, "charges_of_unlike_sites_e": {"Ti1": 0.87, "Ti2": 1.32, "Cu1": -0.68, "Cu2": -0.65, "Cu3": -0.74}, "mean_basin_volumes_Å3": {"Ti": 11.4, "Cu": 14.8}, "electrons_outside_the_atoms_per_formula_unit": 0.12}, "structure": {"origin_choice": 2, "cell": {"a": 3.119, "c": 13.92}, "sites": [["Ti", "2c", 0.25, 0.25, 0.0609], ["Ti", "2c", 0.25, 0.25, 0.6459], ["Cu", "2c", 0.25, 0.25, 0.2549], ["Cu", "2c", 0.25, 0.25, 0.4556], ["Cu", "2c", 0.25, 0.25, 0.8357]], "relaxed_in": "r²SCAN", "starting_structure": "a measured one from the Crystallography Open Database"}, "ground_state": {"method": "r²SCAN", "program": "dft", "energy_above_hull_meV_per_atom": 2, "magnetic_order": "antiferromagnetic"}, "notes_on_the_results": {"notes": ["The density has maxima away from the nuclei, whose 0.12 electrons per formula unit belong to no atom.", "Those maxima are faint: on the way to a nearby nucleus the density falls by at most 0.43%. The charges of a formula unit's atoms add up to the electrons outside the atoms, and so depend on them too.", "Without the faint maxima, the charge of one of Ti's sites would be about 0.12 e lower, by a rough estimate that shares each maximum equally among its nearest atoms.", "No other run in this record confirms LAPW's figures.", "The LAPW run was spin-polarised, and its cell of 20 atoms ended with an absolute magnetisation of 2.88 μB, for the first analysis's 2.85.", "The remaining notes are on the crystal's structure and ground state.", "Learned potentials relaxed some other structures of this formula and put them higher, and DFT didn't calculate them, so one may still be lower."]}, "run_times": {"this_property": ["r²SCAN single point with Bader charges (20 atoms, 338 k-points, spin-polarised): 54 s on 16 vCPUs (AMD EPYC).", "r²SCAN all-electron LAPW single point with Bader charges (20 atoms, 338 k-points, spin-polarised): 3.0 min on 16 vCPUs (Intel Xeon).", "Together these used 62 vCPU-minutes."]}}